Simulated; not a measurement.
{"material": "amorphous Ga₀.₉Hf₀.₁O₁.₅₅ on Ge₇Sn", "family": "amorphous insulators on silicon, germanium and other cubic channels", "design": {"channel": "Ge7Sn", "host": "Ga", "guest": "Hf", "share": 0.1, "nitrogen": 0}, "what": "one cell of amorphous Ga₀.₉Hf₀.₁O₁.₅₅", "formula": "Ga42Hf5O73", "method": "Quenched from the melt with the learned potential PET-MAD, which also gave the vibrations, and relaxed with its cell in r²SCAN (our DFT code). The gap with vibrations is from one snapshot, so its difference from the gap at rest is noisy. A gap is at Γ. It passes over one filled level for every 20 anions, and up to as many empty ones that are spread over fewer than ten atoms. The optical permittivity is from r²SCAN in VASP.", "check_against_measurements": {"summary": "This method failed its check, against internal photoemission from one group on 12 channels and photoemission from seven groups on silicon. Between channels, a change in the insulator's conduction edge over the channel's valence edge was 0.68 eV off (root mean square), where 0.5 was allowed and predicting no change gives 0.70. A change of insulator was 0.69 eV off for electrons, against 0.64, and 0.87 for holes, against 0.92. Without silica, both were about twice as far off as predicting no change. Against internal photoemission, the conduction edges of insulators other than silica lay 0.5 eV too low on silicon, on average, and 0.5 eV too high on germanium. Barriers for holes were 0.7 eV too high on average, and Al₂O₃'s and HfO₂'s on silicon 0.9 to 2.3 eV too high. Nine of the alloy channels weren't compared, SiGe among them. The channel's gap, which the barrier for electrons subtracts, is unchecked, as are the density, the permittivity and the bonds.", "properties": {}}, "caveats": ["By our own rule, a cell is partly crystallised if its cations' strongest Bragg peak is over half a perfect crystal's. Glassy ones have 0.15 to 0.4 of it, and some lie between.", "The hybrid's gaps of these glasses can miss those of real films by about 2 eV either way. Silica's is 9.9 eV against a measured 8.9 (Afanas'ev and Stesmans, 2000)."], "quench_ps": 15.0, "partly_crystallised": false, "density_g_cm3": 5.404, "optical_permittivity_zz": 3.383, "gap_ev": {"r2scan": 2.984, "hse06": 4.115, "dielectric_dependent_pbe0": 5.304, "dielectric_dependent_pbe0_with_vibrations": 5.041}, "cations": {"Ga": {"anions_around": 4.5, "median_bond_angstrom": 1.88}, "Hf": {"anions_around": 6.2, "median_bond_angstrom": 2.109}}, "largest_force_left_ev_angstrom": 0.03, "structure_from_learned_potential": {"lattice_angstrom": [[11.546, 0.0, 0.0], [0.0, 11.546, 0.0], [0.0, 0.0, 11.546]], "sites_fractional": [["Ga", 0.7819, 0.0758, 0.0187], ["O", 0.1712, 0.0778, 0.1382], ["Ga", 0.8272, 0.1759, 0.2914], ["O", 0.5368, 0.2016, 0.3446], ["O", 0.118, 0.1496, 0.4285], ["O", 0.9217, 0.0247, 0.0954], ["O", 0.0185, 0.6835, 0.001], ["Ga", 0.5519, 0.0732, 0.2537], ["O", 0.902, 0.9441, 0.3522], ["Ga", 0.0066, 0.023, 0.4475], ["O", 0.5685, 0.6499, 0.8364], ["Hf", 0.0358, 0.77, 0.6446], ["O", 0.6854, 0.65, 0.6459], ["O", 0.4393, 0.3055, 0.7416], ["Ga", 0.3239, 0.4136, 0.7444], ["O", 0.391, 0.9533, 0.9341], ["O", 0.8971, 0.6269, 0.3086], ["O", 0.3214, 0.8598, 0.1911], ["O", 0.7459, 0.8341, 0.748], ["O", 0.0433, 0.1512, 0.7156], ["O", 0.7179, 0.0626, 0.2685], ["O", 0.7523, 0.21, 0.0907], ["O", 0.6819, 0.4058, 0.6796], ["O", 0.1845, 0.9018, 0.787], ["O", 0.8482, 0.0721, 0.8649], ["Ga", 0.6021, 0.3473, 0.3046], ["Ga", 0.402, 0.6337, 0.4298], ["O", 0.0771, 0.8474, 0.1735], ["Ga", 0.2469, 0.8644, 0.4874], ["Ga", 0.1042, 0.7806, 0.8886], ["Ga", 0.8338, 0.9092, 0.8544], ["Hf", 0.8378, 0.46, 0.2526], ["Ga", 0.1988, 0.9521, 0.238], ["O", 0.1176, 0.6667, 0.7752], ["O", 0.3813, 0.7595, 0.7466], ["O", 0.2846, 0.528, 0.3908], ["Ga", 0.9257, 0.2095, 0.8346], ["Ga", 0.5554, 0.5528, 0.1831], ["O", 0.5656, 0.1486, 0.8843], ["O", 0.3679, 0.2084, 0.5371], ["O", 0.3171, 0.2002, 0.9927], ["Ga", 0.03, 0.1444, 0.1044], ["Ga", 0.5911, 0.9921, 0.6223], ["O", 0.5711, 0.3764, 0.4726], ["Ga", 0.5214, 0.7047, 0.6815], ["O", 0.4766, 0.6587, 0.2884], ["O", 0.9063, 0.1622, 0.4365], ["O", 0.8587, 0.4683, 0.0679], ["Ga", 0.1323, 0.7086, 0.1137], ["O", 0.8893, 0.7391, 0.557], ["Ga", 0.9217, 0.5985, 0.4666], ["O", 0.9753, 0.4219, 0.3483], ["O", 0.7803, 0.2956, 0.873], ["O", 0.3682, 0.792, 0.4195], ["Ga", 0.5235, 0.2321, 0.5007], ["Ga", 0.3458, 0.9133, 0.7832], ["Ga", 0.3723, 0.8365, 0.0406], ["Ga", 0.8359, 0.4491, 0.7104], ["Ga", 0.0199, 0.276, 0.3946], ["Ga", 0.9286, 0.9002, 0.1999], ["O", 0.3211, 0.0738, 0.3042], ["O", 0.0618, 0.6078, 0.5332], ["Ga", 0.751, 0.6961, 0.2927], ["Ga", 0.3948, 0.1549, 0.6901], ["Ga", 0.0835, 0.3, 0.6679], ["O", 0.7755, 0.7149, 0.9594], ["O", 0.5205, 0.813, 0.0997], ["O", 0.204, 0.7579, 0.5924], ["O", 0.8373, 0.4946, 0.5538], ["O", 0.1877, 0.5821, 0.1758], ["O", 0.2614, 0.0051, 0.5674], ["O", 0.0321, 0.9425, 0.5907], ["O", 0.2626, 0.1138, 0.773], ["O", 0.6613, 0.418, 0.1607], ["O", 0.3551, 0.5374, 0.8347], ["O", 0.0489, 0.2043, 0.9526], ["O", 0.2603, 0.3189, 0.2044], ["O", 0.1128, 0.3545, 0.5245], ["O", 0.4745, 0.438, 0.2724], ["Ga", 0.1743, 0.5022, 0.5042], ["O", 0.9487, 0.3439, 0.7393], ["Hf", 0.6156, 0.2871, 0.7967], ["Ga", 0.4565, 0.8184, 0.2743], ["Ga", 0.6824, 0.7951, 0.0689], ["O", 0.8463, 0.5659, 0.8177], ["O", 0.6794, 0.6483, 0.1571], ["Hf", 0.3133, 0.4766, 0.2148], ["Ga", 0.4465, 0.1019, 0.9703], ["O", 0.7274, 0.9728, 0.5364], ["O", 0.7611, 0.3168, 0.3257], ["O", 0.5527, 0.9338, 0.3252], ["O", 0.1403, 0.9224, 0.3831], ["O", 0.4532, 0.0069, 0.7091], ["O", 0.4932, 0.5992, 0.555], ["O", 0.2318, 0.7682, 0.9925], ["O", 0.2722, 0.516, 0.6314], ["O", 0.5683, 0.8355, 0.6046], ["Ga", 0.14, 0.0242, 0.6871], ["Ga", 0.7297, 0.9379, 0.3742], ["O", 0.435, 0.5454, 0.0736], ["O", 0.5856, 0.1608, 0.6296], ["Ga", 0.8871, 0.5974, 0.9757], ["O", 0.1908, 0.3362, 0.785], ["Ga", 0.7359, 0.803, 0.5793], ["O", 0.4631, 0.1129, 0.1293], ["Ga", 0.1987, 0.2089, 0.8881], ["Ga", 0.7293, 0.3564, 0.0232], ["Ga", 0.7265, 0.6794, 0.8069], ["Ga", 0.2662, 0.6513, 0.7218], ["O", 0.9716, 0.8375, 0.8121], ["O", 0.9689, 0.2265, 0.2249], ["O", 0.7254, 0.9314, 0.9815], ["O", 0.707, 0.7814, 0.415], ["O", 0.5911, 0.408, 0.9227], ["Ga", 0.4885, 0.5372, 0.9229], ["Hf", 0.6576, 0.5117, 0.5319], ["O", 0.7046, 0.5369, 0.3619], ["Ga", 0.3065, 0.1728, 0.1666], ["Ga", 0.2704, 0.1167, 0.4466], ["O", 0.7866, 0.8296, 0.1941]]}, "structure_after_r2scan": {"lattice_angstrom": [[11.508, 0.125, 0.073], [0.125, 11.61, 0.091], [0.073, 0.091, 11.475]], "sites_fractional": [["Ga", 0.7816, 0.0766, 0.0176], ["O", 0.1741, 0.0735, 0.1361], ["Ga", 0.8261, 0.1771, 0.2824], ["O", 0.5381, 0.2042, 0.3446], ["O", 0.1178, 0.1494, 0.4353], ["O", 0.9224, 0.0197, 0.0928], ["O", 0.0173, 0.6866, 0.0031], ["Ga", 0.5521, 0.0754, 0.2556], ["O", 0.9017, 0.9403, 0.3538], ["Ga", 0.0034, 0.023, 0.4472], ["O", 0.5663, 0.6512, 0.8394], ["Hf", 0.0332, 0.7715, 0.6457], ["O", 0.6832, 0.6507, 0.6467], ["O", 0.4379, 0.303, 0.7454], ["Ga", 0.3219, 0.4143, 0.746], ["O", 0.3907, 0.9521, 0.9352], ["O", 0.8962, 0.626, 0.31], ["O", 0.3228, 0.8581, 0.1924], ["O", 0.7394, 0.837, 0.7487], ["O", 0.0407, 0.1528, 0.7091], ["O", 0.7181, 0.0637, 0.2674], ["O", 0.7594, 0.2106, 0.0934], ["O", 0.6831, 0.4056, 0.6813], ["O", 0.1819, 0.9048, 0.7913], ["O", 0.8483, 0.0716, 0.8628], ["Ga", 0.6038, 0.3494, 0.3061], ["Ga", 0.4018, 0.6338, 0.4283], ["O", 0.0781, 0.8435, 0.1776], ["Ga", 0.2473, 0.8657, 0.4886], ["Ga", 0.1038, 0.7828, 0.8889], ["Ga", 0.8289, 0.9099, 0.8534], ["Hf", 0.8382, 0.4626, 0.2514], ["Ga", 0.1979, 0.9484, 0.2378], ["O", 0.1173, 0.6682, 0.7776], ["O", 0.3778, 0.7614, 0.7469], ["O", 0.2853, 0.5312, 0.389], ["Ga", 0.9255, 0.208, 0.8302], ["Ga", 0.5568, 0.5562, 0.1835], ["O", 0.5746, 0.1462, 0.8908], ["O", 0.3693, 0.2067, 0.5371], ["O", 0.3185, 0.1972, 0.99], ["Ga", 0.0305, 0.1365, 0.0994], ["Ga", 0.5918, 0.9924, 0.6273], ["O", 0.5736, 0.3756, 0.4757], ["Ga", 0.519, 0.7065, 0.6813], ["O", 0.4848, 0.6627, 0.2911], ["O", 0.9039, 0.1596, 0.4309], ["O", 0.8607, 0.4691, 0.0651], ["Ga", 0.1324, 0.7067, 0.1139], ["O", 0.8865, 0.7421, 0.5608], ["Ga", 0.9194, 0.607, 0.4694], ["O", 0.9775, 0.4147, 0.3373], ["O", 0.7809, 0.2945, 0.8737], ["O", 0.3686, 0.7921, 0.4199], ["Ga", 0.5258, 0.2323, 0.502], ["Ga", 0.3438, 0.915, 0.7846], ["Ga", 0.3727, 0.8337, 0.0412], ["Ga", 0.8354, 0.4516, 0.7104], ["Ga", 0.0193, 0.2708, 0.3881], ["Ga", 0.928, 0.897, 0.201], ["O", 0.3226, 0.0727, 0.3055], ["O", 0.0617, 0.6111, 0.5312], ["Ga", 0.7482, 0.6956, 0.2934], ["Ga", 0.3926, 0.1566, 0.6919], ["Ga", 0.0843, 0.3013, 0.6646], ["O", 0.7769, 0.7189, 0.9574], ["O", 0.5222, 0.8127, 0.0999], ["O", 0.2027, 0.7583, 0.593], ["O", 0.8375, 0.4982, 0.5526], ["O", 0.1878, 0.577, 0.1717], ["O", 0.2624, 0.0033, 0.569], ["O", 0.0302, 0.9429, 0.5918], ["O", 0.259, 0.1126, 0.7714], ["O", 0.6622, 0.4199, 0.1586], ["O", 0.3546, 0.5367, 0.8344], ["O", 0.0479, 0.2004, 0.9489], ["O", 0.2664, 0.3158, 0.2047], ["O", 0.114, 0.3569, 0.5204], ["O", 0.4762, 0.4422, 0.2757], ["Ga", 0.1742, 0.503, 0.5035], ["O", 0.9492, 0.3457, 0.7381], ["Hf", 0.6157, 0.285, 0.7981], ["Ga", 0.4596, 0.8213, 0.2759], ["Ga", 0.6837, 0.7965, 0.0693], ["O", 0.8456, 0.567, 0.8175], ["O", 0.6838, 0.6472, 0.1558], ["Hf", 0.3146, 0.4726, 0.2145], ["Ga", 0.45, 0.097, 0.9696], ["O", 0.7256, 0.972, 0.5359], ["O", 0.7631, 0.3182, 0.324], ["O", 0.554, 0.9348, 0.326], ["O", 0.1393, 0.9249, 0.3844], ["O", 0.4542, 0.0097, 0.7148], ["O", 0.4915, 0.6004, 0.5568], ["O", 0.2323, 0.768, 0.9934], ["O", 0.2706, 0.5167, 0.6314], ["O", 0.5637, 0.8385, 0.6048], ["Ga", 0.1373, 0.0243, 0.6858], ["Ga", 0.7302, 0.9376, 0.3734], ["O", 0.4349, 0.5476, 0.0754], ["O", 0.5883, 0.1609, 0.6325], ["Ga", 0.8892, 0.5994, 0.9737], ["O", 0.1899, 0.3349, 0.7834], ["Ga", 0.7312, 0.8034, 0.5797], ["O", 0.4645, 0.1093, 0.1287], ["Ga", 0.199, 0.2078, 0.8876], ["Ga", 0.7322, 0.3572, 0.0229], ["Ga", 0.7237, 0.6814, 0.8076], ["Ga", 0.266, 0.6524, 0.7202], ["O", 0.9679, 0.8368, 0.8112], ["O", 0.9736, 0.2176, 0.2217], ["O", 0.7231, 0.9348, 0.9832], ["O", 0.707, 0.7818, 0.4159], ["O", 0.5886, 0.406, 0.9223], ["Ga", 0.4872, 0.5366, 0.923], ["Hf", 0.6557, 0.5115, 0.5333], ["O", 0.7026, 0.5377, 0.3626], ["Ga", 0.307, 0.1688, 0.1655], ["Ga", 0.2718, 0.1171, 0.448], ["O", 0.7854, 0.8299, 0.1952]]}, "run_times": ["r²SCAN and HSE06 on the channel's crystal in our DFT code (8 atoms): 55 s on 16 vCPUs (Intel Xeon).", "melt, quench and vibrations of the glass with PET-MAD, 6 runs (120 atoms): 2,593 to 2,874 s each on 4 vCPUs (AMD EPYC).", "r²SCAN relaxation of the glass in our DFT code, 6 runs (120 atoms): 208 to 909 s each on 16 vCPUs (AMD EPYC, Intel Xeon).", "levels of the glass in our DFT code, once with HSE06 and twice with dielectric-dependent PBE0, 6 runs (120 atoms): 415 to 1,217 s each on 16 vCPUs (AMD EPYC, Intel Xeon).", "melt and quench of the insulator on the channel with PET-MAD, 10 runs (257 atoms): 720 to 2,070 s each on 16 vCPUs (AMD EPYC, Intel Xeon).", "r²SCAN relaxation of the stack in our DFT code, 10 runs (257 atoms): 458 to 1,048 s each on 16 vCPUs (AMD EPYC, Intel Xeon)."]}